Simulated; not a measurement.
{"film": "amorphous In–Ga–Zn oxide (In:Ga:Zn = 3:1:2)", "defect": "one added H", "method": "Plane-wave PAW DFT in VASP 6.6.1, with the potentials In_d, Ga_d_GW, Zn, O and H, at 450 eV, in a periodic amorphous cell of about 72 metal atoms, made self-consistent at the one k-point (¼, ¼, ¼). Each run begins with a rough one in PBEsol, which in a charged cell gives a BRMIX warning, as it starts from neutral atoms. Every run is a single point at a structure that r²SCAN relaxed in our DFT code, in a cell that a learned potential had quenched. A defect's structure is a minimum from a search about one site. It needn't be the lowest there, nor its charge the stable one. The cell has one defect for about 100 O, and a uniform background cancels any charge. Its O are matched to the perfect film's by the least movement, which also names any vacant site, and a distance from the defect is from the nearest of that site and its H. r²SCAN and LAK are meta-GGAs, and HSE06 is a screened hybrid. A quadrupole coupling, as NMR sees it, is C_Q = eQV_zz/h, where V_zz is the largest principal value in size of the electric field gradient at the nucleus, with the atoms at rest and no spin. η is that tensor's asymmetry, from 0 to 1, and near 1 the sign of C_Q means little. Q is 2.85783 for ²H, −25.58 for ¹⁷O, 772 for ¹¹⁵In, 107 for ⁷¹Ga and 122 for ⁶⁷Zn, in mb (Pyykkö, Mol. Phys. 116, 1328, 2018), the last good to 8%. The cores are frozen, so their polarisation is left out. The atoms described are any H, any hydroxyl's O, the nearest metal to any H on metal and, where electrons are trapped, the nearby metal or pair of metals whose spheres gain most s electrons in r²SCAN. Beside an H, those must also match the metals that hold the electrons in our DFT code. If that leaves no O or no metal, the most changed one is added, which is that within 4 Å whose 1s level the defect moves most, up or down. In, Ga and Zn count as bonded to O within 2.65, 2.35 and 2.5 Å, and to H within 2.45, 2.2 and 2.25, and H to O within 1.3.", "film's_making": "The film is modelled by 7 cubic, periodic and stoichiometric cells of 168 atoms, with no surface and no hydrogen of their own. A learned potential cooled each from a melt, at 10 K/ps from 1,900 to 700 K, at no pressure. 1 more of this film's cells was dropped for beginning to crystallise. r²SCAN relaxed the cells to zero pressure, though a cube keeps a shear stress of about 1 GPa, and aged them: it put a vacancy (neutral, and +2) or a proton at each O, or a hydride beside each metal atom, relaxed, undid that and relaxed again, and kept any form that was over 0.04 eV lower with no O–O or metal–metal bond. A wider search can still find lower ones. A sputtered or ALD film isn't made so, and its structure may differ.", "known_errors": "Against PySCF's r²SCAN with all electrons in 11 small molecules, the gradients at In, Ga and Zn were on average 10 to 12% too small with the usual potentials, and 2 to 4% with semicore ones, which free the next s and p shells. With either they were about 4% too small at O, and 3% too large at H. In four cells of amorphous InGaZnO₄, semicore potentials raised In's by 10%, Ga's by 9% and Zn's by 4%. No value here is corrected for that. In five defects' cells with the usual potentials, a cutoff of 600 eV or four k-points moved an element's in r²SCAN by under 1% on average. No larger cell was tried, and no second code has repeated a film.", "lab_check": "Against seven measured couplings of Zn, Ga and O in crystalline oxides and hydroxides, r²SCAN's median miss was 20%, which misses our bar of 15%, LAK's 20% and HSE06's 18%. r²SCAN's were 20 to 26% too small at three Ga, 43% at the one Zn, and up to 17% too large at three O. With semicore potentials, which we tried afterwards, its median miss was 18%. We found none at In or H, or in a film.", "series": "Quadrupole couplings: added H atoms in amorphous In–Ga–Zn oxide (In:Ga:Zn = 3:1:2)", "cell": {"name": "cell 5, site 165", "atoms_with_no_defect": "In36 Ga12 Zn24 O96", "side_Å": 13.01, "film's_density_g/cm³": 6.19}, "charge": "−1", "hydrogen_is": "H on metal", "atoms_within_4_Å_of_the_defect_or_described_below,_by_their_numbers_in_this_cell,_xyz_in_Å": "H 168: 0.00 0.00 0.00; Zn 48: -1.12 1.15 -0.41; In 23: 0.11 -1.25 -1.54; O 102: -0.35 0.60 -2.41; O 81: 0.13 -2.60 0.16; O 89: 0.88 -0.17 2.46; O 117: -1.13 2.04 1.55; Ga 41: 0.51 1.66 2.31; Zn 49: 1.36 -1.91 1.71; O 165: -3.00 0.40 -0.66; Zn 66: 1.39 1.54 -2.48; O 138: 2.06 2.17 1.46; O 118: 2.82 0.38 -2.00; O 100: -1.61 2.86 -1.18; O 113: 1.89 -2.17 -2.00; In 15: 3.34 -1.06 -0.59; Zn 55: -0.54 -0.84 3.47; Zn 51: -1.52 -3.26 0.90; O 164: -1.40 -2.17 -2.68; O 130: 1.33 3.21 -1.56; In 5: -3.08 -1.27 -1.92; O 129: 2.86 -2.58 0.69; O 108: -1.35 -2.58 2.72", "about_this_form": ["This form came from a search for H on metal, which usually isn't the lowest at this charge: in r²SCAN a hydroxyl beside a metal–metal bond is often lower."], "nuclei": [{"nucleus": "²H of atom 168", "is": "an H on metal", "neighbours_(and_how_many_O_each_metal_has)": "Zn at 1.66 Å (4 O), In at 1.98 Å (4 O); nearest O at 2.50 and 2.61 Å", "C_Q_MHz": {"r²SCAN": 0.042, "LAK": 0.044, "HSE06": 0.044}, "η": {"r²SCAN": 0.76, "LAK": 0.78, "HSE06": 0.73}}, {"nucleus": "¹⁷O of atom 118", "is": "the most changed O within 4 Å", "neighbours_(and_how_many_O_each_metal_has)": "Zn at 1.89 Å (4 O), In at 2.05 Å (4 O), In at 2.08 Å (5 O)", "from_the_defect_Å": 3.48, "in_the_perfect_film": "Zn at 1.90 Å (4 O), In at 2.02 Å (4 O), In at 2.05 Å (5 O)", "moved_from_there_Å": 0.2, "in_the_perfect_film_in_r²SCAN": {"C_Q_MHz": 5.64, "η": 0.17}, "C_Q_MHz": {"r²SCAN": 6.33, "LAK": 5.98, "HSE06": 6.56}, "η": {"r²SCAN": 0.15, "LAK": 0.15, "HSE06": 0.13}}, {"nucleus": "⁶⁷Zn of atom 48", "is": "the nearest metal to an H on metal", "neighbours": "O at 1.94, 2.04, 2.16 and 2.21 Å; H at 1.66 Å; nearest metal Zn at 2.90 Å", "from_the_defect_Å": 1.66, "in_the_perfect_film": "O at 1.87, 1.97, 1.98 and 2.01 Å; nearest metal Zn at 2.85 Å", "moved_from_there_Å": 0.24, "in_the_perfect_film_in_r²SCAN": {"C_Q_MHz": -14.0, "η": 0.38}, "C_Q_MHz": {"r²SCAN": -24.0, "LAK": -24.6, "HSE06": -25.3}, "η": {"r²SCAN": 0.33, "LAK": 0.32, "HSE06": 0.31}}], "other_atoms_within_4_Å": {"columns": "the atom (and its neighbours), its distance from the defect in Å, C_Q in MHz in the perfect film in r²SCAN, the same here in r²SCAN, LAK and HSE06, and η here in r²SCAN", "rows": ["In 23 (4 O and 1 H, was 4 O) 1.98 239 -203 -201 -215 0.42", "O 102 (In2Zn2, was InZn2) 2.50 3.96 -2.86 -2.69 -3.08 0.40", "O 81 (In2Zn2) 2.61 -1.80 -1.12 -1.03 -1.18 0.54", "O 89 (GaZn2) 2.62 5.07 5.08 4.75 5.23 0.47", "O 117 (GaZn3) 2.80 -2.29 -2.52 -2.38 -2.68 0.83", "Ga 41 (4 O) 2.89 -9.4 -9.1 -9.1 -9.6 0.96", "Zn 49 (4 O) 2.90 -21.8 -19.7 -20.0 -20.4 0.86", "O 165 (InGaZn2) 3.10 3.74 3.32 3.09 3.53 0.34", "Zn 66 (4 O) 3.23 13.2 17.4 17.7 17.7 0.48", "O 138 (InGaZn) 3.33 5.61 5.38 4.98 5.61 0.59", "O 100 (GaZn3) 3.49 -3.87 -3.32 -3.17 -3.45 0.94", "O 113 (In3Zn) 3.50 2.26 1.76 1.63 1.85 0.93", "In 15 (5 O) 3.55 -278 -227 -226 -244 0.12", "Zn 55 (4 O) 3.61 -26.1 -25.5 -25.7 -26.8 0.55", "Zn 51 (4 O) 3.71 15.9 15.7 16.0 15.9 0.39", "O 164 (In2Ga) 3.72 5.91 5.00 4.67 5.20 0.45", "O 130 (InGaZn) 3.81 3.96 4.54 4.19 4.75 0.65", "In 5 (5 O) 3.84 -171 -212 -209 -222 0.82", "O 129 (In2Zn) 3.91 -3.09 -3.35 -3.17 -3.54 0.82", "O 108 (In2Zn2) 3.98 2.17 1.91 1.79 2.00 0.22"]}, "run_times": ["r²SCAN ground state, with core levels and field gradients, in VASP, 2 runs (168 to 169 atoms): 627 to 1,076 s each on 16 vCPUs (AMD EPYC, Intel Xeon).", "LAK ground state, with core levels and field gradients, in VASP (169 atoms): 544 s on 16 vCPUs (Intel Xeon).", "HSE06 ground state, with core levels and field gradients, in VASP (169 atoms): 3,496 s on 16 vCPUs (AMD EPYC)."]}